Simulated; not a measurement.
{"formula": "K4CaU3O12", "space_group": "Im-3m", "property": "effective masses", "method": {"name": "r²SCAN without spin–orbit coupling or phonons, as the bare bands' conductivity masses, averaged over each edge's carriers at 300 K", "program": "The DFT code and BoltzTraP2 26.3.1"}, "notes": ["The distance to the next band is the least at one k-point, among the states within 0.1 eV of the edge.", "A density-of-states mass gives the effective density of states at 300 K, and can lie under the conductivity mass where a band isn't parabolic.", "Values are capped at 50 mₑ. A heavier mass is only rough, and the interpolation's noise can make it far too light.", "The calculated cell is nearly 4 copies of a smaller one. That folds the bands, so the next band can be the same one, brought from another wavevector.", "In reality an actinide's 5f bands are much changed by spin–orbit coupling and by correlation, which are left out, so the figures for any edge that is made of them are only a rough guide.", "The remaining notes are on the crystal's structure and ground state.", "Where empty 5f levels set the gap, that in r²SCAN can be far narrower than a hybrid functional's, and we haven't tested it against measurement.", "With spin–orbit coupling a gap in r²SCAN is usually too narrow, so it needn't be nearer the real one than the gap without."], "caution": "Some of these results are doubtful; see the notes after them.", "values": {"electron_mass_mₑ": "over 50", "electron_density_of_states_mass_mₑ": 18, "effective_density_of_conduction_states_at_300_K_per_cm3": 1.9e+21, "distance_to_the_next_conduction_band_eV": 0.0, "hole_mass_mₑ": 3.1, "hole_density_of_states_mass_mₑ": 11, "effective_density_of_valence_states_at_300_K_per_cm3": 9.7e+20, "distance_to_the_next_valence_band_eV": 0.0}, "structure": {"cell": {"a": 8.602}, "sites": [["K", "8c", 0.25, 0.25, 0.25], ["Ca", "2a", 0, 0, 0], ["U", "6b", 0, 0.5, 0.5], ["O", "12d", 0.25, 0, 0.5], ["O", "12e", 0.2734, 0, 0]], "relaxed_in": "r²SCAN", "starting_structure": "a measured one from the Crystallography Open Database"}, "ground_state": {"method": "r²SCAN", "program": "dft", "energy_above_hull_meV_per_atom": 0, "magnetic_order": "none"}, "notes_on_the_results": {"notes": ["Electrons: 55 mₑ in all directions. Their density-of-states mass, with all bands and valleys, is 18.2 mₑ. At the edge's own wavevector, the next band lies 0.07 eV higher. Among the states within 0.1 eV of the edge, that vertical distance falls to zero.", "Three bands meet at the valence top."], "on_the_method": {"known_error": "We have no test on bands as narrow as its electrons' and holes', whose masses depend strongly on the functional, and whose real carriers often hop as small polarons."}}, "run_times": {"this_property": ["r²SCAN single point with band energies, 2 runs (20 atoms, 3×3×3 k-mesh): 9 s (bands at 1 k-point) and 14 s (bands at 16 k-points) on 4 vCPUs (AMD EPYC).", "r²SCAN single point with band energies, 5 runs (20 atoms, 3×3×3 k-mesh): from 8 s (bands at 44 k-points) to 31 s (bands at 320 k-points) on 16 vCPUs (AMD EPYC), summing to 1.9 min.", "BoltzTraP2, band interpolation and Boltzmann transport (20 atoms, 15 bands, 340 irreducible k-points): 15 s on 4 vCPUs (AMD EPYC).", "Together these used 32 vCPU-minutes."]}}